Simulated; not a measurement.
{"film": "amorphous La₂Hf₂O₇", "guest": "Zr", "method": "Plane-wave PAW DFT in our DFT code, at Γ, in fixed periodic cells with one added atom of the guest. Many starts were proposed by a learned potential, and r²SCAN found every structure here, with a cutoff of 330 eV, coarse grids and a held total spin. Energies are single points at those structures, with a free spin and the program's search for lower electronic states, in r²SCAN, r²SCAN+rVV10 and PBEsol at 570 eV, and in HSE06 and DD-PBE0 at 510 eV. (The cutoffs are smooth, and the program's warnings quote their upper ends, 10% higher.) Another method may prefer another site, spin or path than r²SCAN's. DD-PBE0 is PBE0 with 1/ε∞ of exact exchange, here 0.24. A full shell with a wide gap was tested for a magnetic state only in r²SCAN. There is no spin–orbit coupling, and no thermal or zero-point term. A cell's highest filled and lowest empty Kohn–Sham levels are given where they lie at the guest, shifted for its images, which can put them outside the gap.", "cells": "The film is modelled by 6 periodic cells, with no surface, which were chosen from 8 for a low energy and a wide gap. First the learned potential PET-MAD-S 1.6 quenched them from the melt at a median rate of about 80 K/ps, with springs to keep hot anions from pairing. r²SCAN, in an earlier build of our DFT code, then aged each by keeping whichever of over 100 local disturbances lowered it, and r²SCAN+rVV10 relaxed it to zero stress. This record uses 2 of them.", "check_against_measurements": "We found no measured energy of solution or charge level to check these against. Ten ions' bonds in silica, two silicate glasses and As₂Se₃ were a mean of 3.7% from those in X-ray absorption, and mostly too long, which missed our mark of 3%. The measured ions have compensating charges nearby, which these lack, and six are in a glass of another composition.", "known_errors": "Cells scatter by a median 0.14 eV, and in 10 trials another seed's first search moved the stablest energy by a mean of 0.15 eV (each about 6% of a typical one), and at worst by 0.65 eV. In cells four times as large, 9 energies at charge +1 moved by a mean of 0.02 eV (about 1%), 16 at +2 by 0.10 eV (2%), and 10 at higher charges by 0.25 eV (5%), and at worst by 0.53 eV. About a tenth of charged sites have a potential that is centred away from the guest, and can be further off. VASP's r²SCAN, at the same structures, differed from 21 energies of solution by a mean of 0.04 eV (1.5%). A search twice as hard found a site over 0.1 eV lower for 16 of 81 charges, and ended that much higher for 3. Real films have rarer and deeper sites, and other defects, than a few small cells do, and their density may differ.", "film_alone": {"atoms_in_a_cell": {"Hf": 20, "La": 20, "O": 70}, "density_g_per_cm3": 7.73, "r²SCAN_permittivity_at_Γ_as_a_median_of_three_cells": {"static": 21.91, "optical": 4.13}, "gap_at_Γ_eV": {"r²SCAN": 4.1, "r²SCAN+rVV10": 4.03, "PBEsol": 3.6, "HSE06": 5.19, "DD-PBE0": 5.84}}, "definitions": "An energy of solution is that of moving one atom from its own crystal (hcp Zr, relaxed in each semilocal method on a dense mesh), or from the vacuum, to the lowest site found in a cell. Any electrons go to or from the middle of that method's gap. A real contact sets another Fermi level, and each eV higher adds the charge × 1 eV, so a negative energy needn't mean that the metal dissolves. A charge is the whole cell's, and needn't be the guest's oxidation state. Its images are corrected by Kumagai and Oba's scheme. Charges from 0 to +4 were tried. A learned potential relaxed over 100 starts in a cell, in its voids and its bonds, and at each charge r²SCAN relaxed the lowest few and some others. In cell 1 r²SCAN also started from low sites found there for Ru. In cell 2 r²SCAN also started from low sites found there for Mo and Ru. The guest replaces no atom, so a slow reaction with the film could end lower. A charge has values only if r²SCAN leaves no loose electron, hole or spin in the film in at least half of the cells, though the film's own bonds may take up or give a pair of electrons. A level under 0 or over the gap lies in a band. Two of the film's atoms count as bonded up to 0.33 Å over their covalent radii's sum, unless both are Si, Ge, B or P and they share two or more N, O or C neighbours. A bond is listed as broken or made only if their distance also changes by over 0.5 Å, and a metal's contacts with metals, Si or Ge aren't listed.", "stablest_charge_at_mid-gap": {"r²SCAN": "+4", "r²SCAN+rVV10": "+4", "PBEsol": "+4", "HSE06": "+4", "DD-PBE0": "+4"}, "its_mean_energy_of_solution_eV": {"from_its_crystal": {"r²SCAN": -4.14, "r²SCAN+rVV10": -4.46, "PBEsol": -3.95}, "from_the_free_atom": {"r²SCAN": -9.8, "r²SCAN+rVV10": -10.42, "PBEsol": -10.73, "HSE06": -10.47, "DD-PBE0": -10.51}}, "references'_moments_μB": {"the_free_atom": 4.0}, "mean_charge_levels_over_the_valence_edge_eV": {"r²SCAN": {"+4/+2": 3.33, "+2/0": 3.7}, "r²SCAN+rVV10": {"+4/+2": 3.3, "+2/0": 3.68}, "PBEsol": {"+4/+3": 3.01, "+3/+2": 3.09, "+2/0": 3.28}, "HSE06": {"+4/+3": 4.09, "+3/+2": 4.13, "+2/0": 4.44}, "DD-PBE0": {"+4/+3": 4.42, "+3/+2": 4.46, "+2/0": 4.78}}, "methods_agree_on": {"the_stablest_charge": true, "the_sign_from_its_crystal": true, "the_sign_from_the_free_atom": true}, "by_charge": {"0": {"mean_from_its_crystal_eV": {"r²SCAN": 1.71, "r²SCAN+rVV10": 1.43, "PBEsol": 1.53}, "mean_from_the_free_atom_eV": {"r²SCAN": -3.96, "r²SCAN+rVV10": -4.52, "PBEsol": -5.26, "HSE06": -3.74, "DD-PBE0": -3.75}, "r²SCAN_lowest_sites": {"cell 1": {"from_its_crystal_eV": 1.78, "film's_bonds_changed": {"broken": {"Hf–O": 1, "La–O": 5}, "made": {"La–O": 3}}, "neighbours_Å": "O 2.09, O 2.17, O 2.21, O 2.22, O 2.40, La 3.29", "guest's_Bader_charge_e": 1.66, "cell's_moment_μB": 2.0, "guest's_Hirshfeld_moment_μB": 0.72, "atoms_within_3.6_Å_of_the_guest_xyz": "O 0.34 1.73 -1.12; O -1.76 0.84 0.95; O -1.65 -0.21 -1.46; O 1.07 0.62 1.85; O 2.34 -0.10 -0.53; Hf 2.51 -0.75 1.47; O -2.10 -2.14 0.65; Hf -3.09 -0.52 -0.11; La 0.62 2.84 1.37; Hf 2.34 1.65 -1.62; La 0.50 -3.05 -1.13"}, "cell 2": {"from_its_crystal_eV": 1.65, "film's_bonds_changed": {"broken": {"Hf–O": 2, "La–O": 14}, "made": {"Hf–O": 3, "La–O": 9}}, "neighbours_Å": "O 2.13, O 2.15, O 2.17, O 2.36, O 2.41, La 3.74", "guest's_Bader_charge_e": 1.37, "cell's_moment_μB": 0, "atoms_within_3.6_Å_of_the_guest_xyz": "O 1.35 0.88 1.40; O -1.98 -0.56 -0.61; O -1.06 -0.06 1.89; O 0.49 1.40 -1.83; O 2.23 -0.55 -0.73; Hf 1.43 -2.52 -0.87; Hf 1.92 0.05 -2.65; Hf -3.02 -0.60 1.19; Hf 1.44 -0.23 3.04; La -1.17 -1.95 -2.77"}}}, "+1": {"mean_from_its_crystal_eV": {"r²SCAN": 0.1, "r²SCAN+rVV10": -0.2, "PBEsol": 0.06}, "mean_from_the_free_atom_eV": {"r²SCAN": -5.57, "r²SCAN+rVV10": -6.16, "PBEsol": -6.72, "HSE06": -5.57, "DD-PBE0": -5.59}, "r²SCAN_lowest_sites": {"cell 1": {"from_its_crystal_eV": 0.07, "charge_correction_in_that_eV": 0.09, "film's_bonds_changed": {"broken": {"Hf–O": 1, "La–O": 5}, "made": {"La–O": 3}}, "neighbours_Å": "O 2.05, O 2.14, O 2.20, O 2.22, O 2.43, La 3.35", "guest's_Bader_charge_e": 1.77, "cell's_moment_μB": 1.0, "guest's_Hirshfeld_moment_μB": 0.78, "atoms_within_3.6_Å_of_the_guest_xyz": "O 0.39 1.68 -1.10; O -1.72 0.86 0.94; O -1.62 -0.19 -1.47; O 1.09 0.61 1.84; O 2.37 -0.11 -0.52; O -2.04 -2.12 0.64; Hf 2.62 -0.66 1.47; Hf -3.07 -0.51 -0.13; La 0.67 2.85 1.37; Hf 2.39 1.65 -1.63; La 0.56 -3.08 -1.18"}, "cell 2": {"from_its_crystal_eV": 0.13, "charge_correction_in_that_eV": 0.01, "film's_bonds_changed": {"broken": {"Hf–O": 2, "La–O": 14}, "made": {"Hf–O": 4, "La–O": 10}}, "neighbours_Å": "O 2.14, O 2.15, O 2.18, O 2.31, O 2.35, La 3.71", "guest's_Bader_charge_e": 1.62, "cell's_moment_μB": 1.0, "guest's_Hirshfeld_moment_μB": 0.38, "atoms_within_3.6_Å_of_the_guest_xyz": "O -1.98 -0.57 -0.59; O 1.38 0.78 1.44; O -0.97 -0.31 1.93; O 0.57 1.32 -1.81; O 2.13 -0.72 -0.70; Hf 1.99 -0.01 -2.60; Hf -2.97 -0.62 1.24; Hf 1.46 -2.83 -0.95; O 0.94 -3.07 0.94; Hf 1.42 -0.27 3.12; La -1.22 -1.96 -2.73"}}}, "+2": {"mean_from_its_crystal_eV": {"r²SCAN": -1.58, "r²SCAN+rVV10": -1.9, "PBEsol": -1.43}, "mean_from_the_free_atom_eV": {"r²SCAN": -7.25, "r²SCAN+rVV10": -7.86, "PBEsol": -8.22, "HSE06": -7.43, "DD-PBE0": -7.47}, "r²SCAN_lowest_sites": {"cell 1": {"from_its_crystal_eV": -1.61, "charge_correction_in_that_eV": 0.29, "film's_bonds_changed": {"broken": {"Hf–O": 2, "La–O": 7}, "made": {"Hf–O": 1, "La–O": 5}}, "neighbours_Å": "O 2.11, O 2.12, O 2.18, O 2.27, O 2.46, O 2.49, La 3.38", "guest's_Bader_charge_e": 1.83, "cell's_moment_μB": 2.0, "guest's_Hirshfeld_moment_μB": 0.9, "highest_filled_level": {"over_the_film's_valence_edge_eV": 2.8, "share_on_the_guest": 0.47}, "atoms_within_3.6_Å_of_the_guest_xyz": "O -1.50 -1.22 0.87; O 0.42 1.77 -1.08; O 1.00 0.51 1.88; O -1.64 0.01 -1.56; O -1.80 1.48 0.79; O 2.43 0.01 -0.51; Hf -3.00 -0.27 -0.16; Hf 2.71 -0.52 1.47; La 0.60 2.86 1.31; La 0.53 -3.11 -1.21; Hf 2.40 1.75 -1.64"}, "cell 2": {"from_its_crystal_eV": -1.56, "charge_correction_in_that_eV": 0.14, "film's_bonds_changed": {"broken": {"Hf–O": 4, "La–O": 13}, "made": {"Hf–O": 4, "La–O": 12}}, "neighbours_Å": "O 2.05, O 2.06, O 2.10, O 2.11, O 2.19, O 2.45", "guest's_Bader_charge_e": 2.59, "cell's_moment_μB": 0, "atoms_within_3.6_Å_of_the_guest_xyz": "O 0.91 -1.80 0.35; O 0.53 1.42 1.40; O -1.30 -0.82 1.44; O -1.93 0.25 -0.81; O 0.50 -0.53 -2.07; O 2.18 0.83 -0.72; Hf 1.32 -2.48 -1.53; Hf -3.11 0.04 0.95; O 0.36 2.42 -2.19; O -0.83 -2.87 -1.43; Hf 1.26 0.59 3.08; O 2.68 -0.43 2.04; Hf 1.78 1.04 -2.71"}}}, "+3": {"mean_from_its_crystal_eV": {"r²SCAN": -2.82, "r²SCAN+rVV10": -3.15, "PBEsol": -2.73}, "mean_from_the_free_atom_eV": {"r²SCAN": -8.49, "r²SCAN+rVV10": -9.1, "PBEsol": -9.52, "HSE06": -8.97, "DD-PBE0": -9.0}, "r²SCAN_lowest_sites": {"cell 1": {"from_its_crystal_eV": -2.8, "charge_correction_in_that_eV": 0.65, "film's_bonds_changed": {"broken": {"Hf–O": 1, "La–O": 4}, "made": {"La–O": 3}}, "neighbours_Å": "O 1.98, O 2.00, O 2.05, O 2.06, O 2.16, O 2.97", "guest's_Bader_charge_e": 2.57, "cell's_moment_μB": 1.0, "guest's_Hirshfeld_moment_μB": 0.01, "atoms_within_3.6_Å_of_the_guest_xyz": "O 0.64 1.56 -1.04; O 1.10 -1.65 0.30; O -1.63 0.88 0.89; O -1.43 -0.31 -1.45; O 1.16 0.49 1.75; O -1.92 -2.17 0.65; Hf -2.98 -0.60 -0.12; O 3.04 -0.04 -0.58; Hf 2.77 -0.75 1.33; La 0.97 2.85 1.44; Hf 2.65 1.64 -1.65; La 0.65 -3.21 -1.35"}, "cell 2": {"from_its_crystal_eV": -2.84, "charge_correction_in_that_eV": 0.47, "film's_bonds_changed": {"broken": {"Hf–O": 2, "La–O": 16}, "made": {"Hf–O": 4, "La–O": 9}}, "neighbours_Å": "O 2.11, O 2.12, O 2.19, O 2.19, O 2.21, O 2.29", "guest's_Bader_charge_e": 2.32, "cell's_moment_μB": 1.0, "guest's_Hirshfeld_moment_μB": 0.35, "highest_filled_level": {"over_the_film's_valence_edge_eV": 2.54, "share_on_the_guest": 0.3}, "atoms_within_3.6_Å_of_the_guest_xyz": "O 1.21 1.17 1.26; O -1.99 -0.32 -0.64; O 0.49 -2.04 0.61; O -1.10 0.14 1.89; O 1.99 -0.39 -0.89; O 0.22 1.43 -1.78; Hf 1.32 -2.50 -1.23; Hf 1.26 0.19 3.01; Hf -3.09 -0.22 1.12; Hf 1.85 0.44 -2.76; O 1.00 -1.64 -3.04"}}}, "+4": {"mean_from_its_crystal_eV": {"r²SCAN": -4.14, "r²SCAN+rVV10": -4.46, "PBEsol": -3.95}, "mean_from_the_free_atom_eV": {"r²SCAN": -9.8, "r²SCAN+rVV10": -10.42, "PBEsol": -10.73, "HSE06": -10.47, "DD-PBE0": -10.51}, "r²SCAN_lowest_sites": {"cell 1": {"from_its_crystal_eV": -3.98, "charge_correction_in_that_eV": 1.19, "film's_bonds_changed": {"broken": {"Hf–O": 1, "La–O": 4}, "made": {"La–O": 5}}, "neighbours_Å": "O 1.97, O 2.01, O 2.05, O 2.06, O 2.15", "guest's_Bader_charge_e": 2.57, "cell's_moment_μB": 0, "atoms_within_3.6_Å_of_the_guest_xyz": "O 0.59 1.57 -1.04; O 1.10 -1.66 0.27; O -1.66 0.81 0.90; O -1.43 -0.40 -1.43; O 1.15 0.48 1.75; O -1.96 -2.27 0.63; O 3.00 -0.08 -0.60; Hf -3.00 -0.64 -0.10; Hf 2.74 -0.78 1.34; La 0.94 2.84 1.47; La 0.37 -3.19 -1.33; Hf 2.61 1.63 -1.64"}, "cell 2": {"from_its_crystal_eV": -4.29, "charge_correction_in_that_eV": 0.66, "film's_bonds_changed": {"broken": {"Hf–O": 6, "La–O": 16}, "made": {"Hf–O": 5, "La–O": 15}}, "neighbours_Å": "O 2.07, O 2.09, O 2.10, O 2.11, O 2.23, O 2.42, O 2.97", "guest's_Bader_charge_e": 2.62, "cell's_moment_μB": 0, "atoms_within_3.6_Å_of_the_guest_xyz": "O 0.79 -1.90 0.26; O 0.41 1.42 1.48; O -1.93 0.12 -0.82; O -1.26 -0.78 1.50; O 2.01 0.77 -0.58; O 0.57 -0.74 -2.24; O 0.22 2.23 -1.95; Hf -3.11 0.02 1.04; Hf 1.74 0.99 -2.60; O 2.60 -0.36 2.06; Hf 1.34 -2.61 -1.60; Hf 1.16 0.60 3.16; O -0.77 -2.97 -1.65"}}}}, "doubts": ["Some of these results are doubtful; see the notes after them."], "notes_on_the_results": {"doubts": ["At charge 0 in cell 1, in PBEsol, HSE06 and DD-PBE0, an electron lies in the film, away from the guest.", "At charge 0 in cell 1, in r²SCAN and r²SCAN+rVV10, much of the spin lies in the film, away from the guest.", "At charge +1 in cell 1, in r²SCAN, r²SCAN+rVV10, HSE06 and DD-PBE0, an electron lies in the film, away from the guest.", "At charge +2 in cell 2, in r²SCAN, r²SCAN+rVV10, PBEsol, HSE06 and DD-PBE0, an electron lies in the film, away from the guest.", "At charge +3 in cell 1, in r²SCAN, r²SCAN+rVV10, PBEsol, HSE06 and DD-PBE0, an electron lies in the film, away from the guest."]}, "run_times": ["the guest's starting places, by geometry alone, 2 runs: 6 to 9 s each on 4 vCPUs (AMD EPYC 9755).", "relaxations with a learned potential, and not DFT, 20 runs (111 atoms): 3 to 19 s each on one shared H100.", "relaxations at each charge, in r²SCAN at the searches' cutoff, in our DFT code, 2 runs (111 atoms): 264 to 266 s each on one H100.", "relaxations at each charge, in r²SCAN at the searches' cutoff, in our DFT code, 11 runs (111 atoms): 143 to 5,235 s each on 4 vCPUs (AMD EPYC 9755).", "single points in r²SCAN, then r²SCAN+rVV10, then PBEsol, with the search for lower states, in our DFT code, 12 runs (110 to 111 atoms): 210 to 1,345 s each on 8 vCPUs (AMD EPYC 9755, Intel Xeon).", "single points in HSE06, then DD-PBE0, with the search for lower states, in our DFT code, 12 runs (110 to 111 atoms): 18 to 69 s each on one H100.", "relaxations of the film with the guest taken out, in r²SCAN at the searches' cutoff, in our DFT code, 2 runs (110 atoms): 1,718 to 2,066 s each on 4 vCPUs (AMD EPYC 9755).", "single points in r²SCAN, with the search for lower states, in our DFT code, 2 runs (110 atoms): 543 to 579 s each on 8 vCPUs (AMD EPYC 9755).", "the free atom in r²SCAN, in our DFT code (1 atoms): 1,480 s on 8 vCPUs (AMD EPYC 9755).", "the free atom in r²SCAN+rVV10, in our DFT code (1 atoms): 1,393 s on 8 vCPUs (AMD EPYC 9755).", "the free atom in PBEsol, in our DFT code (1 atoms): 1,204 s on 8 vCPUs (AMD EPYC 9755).", "the free atom in HSE06, in our DFT code (1 atoms): 2,988 s on 8 vCPUs (AMD EPYC 9755).", "the free atom in DD-PBE0, in our DFT code (1 atoms): 1,268 s on 8 vCPUs (AMD EPYC 9755).", "the guest's own crystal, relaxed in r²SCAN, in our DFT code (2 atoms): 22 s on 8 vCPUs (AMD EPYC 9755).", "the guest's own crystal, relaxed in r²SCAN+rVV10, in our DFT code (2 atoms): 23 s on 8 vCPUs (AMD EPYC 9755).", "the guest's own crystal, relaxed in PBEsol, in our DFT code (2 atoms): 19 s on 8 vCPUs (AMD EPYC 9755)."]}